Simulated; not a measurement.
{"formula": "ReB2", "space_group": "P6_3/mmc", "property": "plasma frequency and Fermi velocity", "method": {"name": "r²SCAN", "program": "The DFT code and BoltzTraP2 26.3.1", "known_error": "In our tests on 28 metals, its plasma frequencies missed the measured ones by 13% in the median and were mostly too high, most of all in the magnets Fe and FeSn, at 1.7 and 2.6 times the measured."}, "notes": ["BoltzTraP2 interpolated the bands from 280 irreducible k-points. The sums over the Fermi surface are at 300 K, without spin–orbit coupling. The plasma frequency is Drude's, unscreened. All electrons are taken to have one mean free path λ, which isn't calculated. Correlations that make electrons heavier are left out."], "structure": {"cell": {"a": 2.903, "c": 7.461}, "sites": [["Re", "2c", "1/3", "2/3", 0.25], ["B", "4f", "1/3", "2/3", 0.5481]], "relaxed_in": "r²SCAN", "starting_structure": "a measured one from the Crystallography Open Database"}, "values": {"plasma_frequency_eV": 6.27, "rms_fermi_velocity_1e5_m_per_s": 8.33, "resistivity_times_mean_free_path_1e-16_ohm_m2": 11.1, "lowest_plasma_frequency_eV": 4.62, "highest_plasma_frequency_eV": 8.67, "resistivity_times_mean_free_path_along_best_axis_1e-16_ohm_m2": 6.33, "resistivity_times_mean_free_path_along_worst_axis_1e-16_ohm_m2": 17.7}, "ground_state": {"method": "r²SCAN", "program": "dft", "energy_above_hull_meV_per_atom": 0, "magnetic_order": "none"}, "notes_on_the_results": {"notes": ["The plasma frequency is 4.62 eV in the ab plane and 8.67 along c, with a root mean square of 6.27. On their own k-mesh, these sums have 0.20 states per eV and atom at the Fermi level.", "The resistivity times λ is 17.7 × 10⁻¹⁶ Ω m² in the ab plane and 6.33 along c, with a harmonic mean of 11.1."]}, "run_times": {"this_property": ["r²SCAN single point with band energies, 3 runs (6 atoms, 1,176 k-points): from 7 s (bands at 120 k-points) to 11 s (bands at 320 k-points) on 4 vCPUs (AMD EPYC), summing to 26 s.", "BoltzTraP2, band interpolation and Boltzmann transport, 2 runs (6 atoms, 2 bands): 10 s (280 irreducible k-points) and 11 s (120 irreducible k-points) on 4 vCPUs (AMD EPYC).", "Together these used 3.1 vCPU-minutes."]}}